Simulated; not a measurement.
{"series": "Core levels after a step on Si(100)-(2×1), with one H on each dimer atom: a precursor of Si binds at Si–H and loses Cl as HCl", "what_changes": "the rest of the precursor", "about": "These values are gathered from the members' own records, and the series may have further members that aren't given here. A pair of members is compared in the methods that have both. The methods disagree on it if two put it in opposite orders, each by more than any stated margin, and it's otherwise too close to tell if one is within that margin. Signs are counted likewise. A percentage is null where the mean size is within the margin. Agreement between methods doesn't show that they're right.", "quantities": [{"quantity": "Si 2p3/2 binding energy from the clean face's vacuum level, in eV", "methods_and_checks": ["Plane-wave PAW DFT in VASP 6.6.1, as the difference of total energies with and without a core hole, corrected on a surface for the hole's periodic images. Each functional takes the same structure, which r²SCAN+rVV10 in our DFT code relaxed, mostly from a learned potential's proposal. Each element's binding energies are tied to one measured line, so the functionals' agreement on their size shows little, and it's their changes between members that test them. The runs have a frozen core, and on our test molecules r²SCAN's 2p shifts of Al, Si, P and S were on average 6 to 7% larger than all-electron PySCF's, by up to 0.6 eV, and some metals' were off by as large a share or more. A small shift whose initial- and final-state parts nearly cancel can be off by a larger one. A member with unlike atoms of an element gives the sort that its note names. Unless the quantity names an element, that atom can be of another element from one member to the next, as the one that binds comes first. Outside metals each face has its own zero, its vacuum level, so a change of binding energy between faces includes that of their potentials, and spectra wouldn't show it as it stands. Members can differ in their site and coverage, and their own records have the known errors."], "members": [{"member": "Si(nPr)Cl₃", "note": "2p3/2 of Si in C3H7Cl2Si, bonded to C and 2 Cl, and to Si of the surface; its sort is unchecked against measurements", "r²SCAN": 106.17, "HSE06": 106.24, "PBEsol": 106.1}, {"member": "SiCl₄", "note": "2p3/2 of Si in Cl3Si, bonded to 3 Cl, and to Si of the surface; its sort is unchecked against measurements", "r²SCAN": 107.01, "HSE06": 107.09, "PBEsol": 106.85}, {"member": "SiHCl₃", "note": "2p3/2 of Si in Cl2HSi, bonded to H and 2 Cl, and to Si of the surface; its sort is unchecked against measurements", "r²SCAN": 106.4, "HSE06": 106.46, "PBEsol": 106.29}, {"member": "Si₂Cl₆", "note": "2p3/2 of Si in Cl5Si2, bonded to 2 Cl and Si, and to Si of the surface; its sort is unchecked against measurements", "r²SCAN": 106.29, "HSE06": 106.39, "PBEsol": 106.21}], "agreement": {"margin": 0.1, "all methods": {"on_each_member's_sign": {"agree": 4, "disagree": 0}, "on_each_pair's_order": {"agree": 5, "disagree": 0, "too_close_to_tell": 1}}, "HSE06 against r²SCAN": {"on_each_member's_sign": {"agree": 4, "disagree": 0}, "on_each_pair's_order": {"agree": 5, "disagree": 0, "too_close_to_tell": 1}, "mean_difference": 0.0775, "mean_absolute_difference_as_percent_of_the_mean_size": 0.1, "mean_absolute_difference_in_changes_between_members_as_percent_of_their_mean_size": 4.9}, "PBEsol against r²SCAN": {"on_each_member's_sign": {"agree": 4, "disagree": 0}, "on_each_pair's_order": {"agree": 5, "disagree": 0, "too_close_to_tell": 1}, "mean_difference": -0.105, "mean_absolute_difference_as_percent_of_the_mean_size": 0.1, "mean_absolute_difference_in_changes_between_members_as_percent_of_their_mean_size": 11.4}}}, {"quantity": "Cl 2p3/2 binding energy from the clean face's vacuum level, in eV", "methods_and_checks": ["Plane-wave PAW DFT in VASP 6.6.1, as the difference of total energies with and without a core hole, corrected on a surface for the hole's periodic images. Each functional takes the same structure, which r²SCAN+rVV10 in our DFT code relaxed, mostly from a learned potential's proposal. Each element's binding energies are tied to one measured line, so the functionals' agreement on their size shows little, and it's their changes between members that test them. The runs have a frozen core, and on our test molecules r²SCAN's 2p shifts of Al, Si, P and S were on average 6 to 7% larger than all-electron PySCF's, by up to 0.6 eV, and some metals' were off by as large a share or more. A small shift whose initial- and final-state parts nearly cancel can be off by a larger one. A member with unlike atoms of an element gives the sort that its note names. Unless the quantity names an element, that atom can be of another element from one member to the next, as the one that binds comes first. Outside metals each face has its own zero, its vacuum level, so a change of binding energy between faces includes that of their potentials, and spectra wouldn't show it as it stands. Members can differ in their site and coverage, and their own records have the known errors."], "members": [{"member": "Si(nPr)Cl₃", "note": "2p3/2 of Cl in C3H7Cl2Si, bonded to Si; its sort is unchecked against measurements", "r²SCAN": 204.23, "HSE06": 204.19, "PBEsol": 204.19}, {"member": "SiCl₄", "note": "2p3/2 of Cl in Cl3Si, bonded to Si; its sort is unchecked against measurements", "r²SCAN": 204.49, "HSE06": 204.46, "PBEsol": 204.42}, {"member": "SiHCl₃", "note": "2p3/2 of Cl in Cl2HSi, bonded to Si; its sort is unchecked against measurements", "r²SCAN": 204.45, "HSE06": 204.42, "PBEsol": 204.4}, {"member": "Si₂Cl₆", "note": "2p3/2 of Cl in Cl5Si2, bonded to Si; its sort is unchecked against measurements", "r²SCAN": 204.91, "HSE06": 204.91, "PBEsol": 204.82}], "agreement": {"margin": 0.1, "all methods": {"on_each_member's_sign": {"agree": 4, "disagree": 0}, "on_each_pair's_order": {"agree": 5, "disagree": 0, "too_close_to_tell": 1}}, "HSE06 against r²SCAN": {"on_each_member's_sign": {"agree": 4, "disagree": 0}, "on_each_pair's_order": {"agree": 5, "disagree": 0, "too_close_to_tell": 1}, "mean_difference": -0.025, "mean_absolute_difference_as_percent_of_the_mean_size": 0.0, "mean_absolute_difference_in_changes_between_members_as_percent_of_their_mean_size": 5.8}, "PBEsol against r²SCAN": {"on_each_member's_sign": {"agree": 4, "disagree": 0}, "on_each_pair's_order": {"agree": 5, "disagree": 0, "too_close_to_tell": 1}, "mean_difference": -0.0625, "mean_absolute_difference_as_percent_of_the_mean_size": 0.0, "mean_absolute_difference_in_changes_between_members_as_percent_of_their_mean_size": 8.2}}}, {"quantity": "shift from the substrate's own line, of a surface atom that the species has changed, in eV", "methods_and_checks": ["Plane-wave PAW DFT in VASP 6.6.1, as the difference of total energies with and without a core hole, corrected on a surface for the hole's periodic images. Each functional takes the same structure, which r²SCAN+rVV10 in our DFT code relaxed, mostly from a learned potential's proposal. Each element's binding energies are tied to one measured line, so the functionals' agreement on their size shows little, and it's their changes between members that test them. The runs have a frozen core, and on our test molecules r²SCAN's 2p shifts of Al, Si, P and S were on average 6 to 7% larger than all-electron PySCF's, by up to 0.6 eV, and some metals' were off by as large a share or more. A small shift whose initial- and final-state parts nearly cancel can be off by a larger one. A member with unlike atoms of an element gives the sort that its note names. Unless the quantity names an element, that atom can be of another element from one member to the next, as the one that binds comes first. Outside metals each face has its own zero, its vacuum level, so a change of binding energy between faces includes that of their potentials, and spectra wouldn't show it as it stands. Members can differ in their site and coverage, and their own records have the known errors."], "members": [{"member": "Si(nPr)Cl₃", "note": "2p3/2 of surface Si bonded to 3 Si, and to Si of the species; its sort is unchecked against measurements", "r²SCAN": 0.14, "HSE06": 0.16, "PBEsol": 0.13}, {"member": "SiCl₄", "note": "2p3/2 of surface Si bonded to 3 Si, and to Si of the species; its sort is unchecked against measurements", "r²SCAN": 0.21, "HSE06": 0.23, "PBEsol": 0.2}, {"member": "SiHCl₃", "note": "2p3/2 of surface Si bonded to 3 Si, and to Si of the species; its sort is unchecked against measurements", "r²SCAN": 0.17, "HSE06": 0.19, "PBEsol": 0.16}, {"member": "Si₂Cl₆", "note": "2p3/2 of surface Si bonded to 3 Si, and to Si of the species; its sort is unchecked against measurements", "r²SCAN": 0.21, "HSE06": 0.25, "PBEsol": 0.2}], "agreement": {"margin": 0.1, "all methods": {"on_each_member's_sign": {"agree": 4, "disagree": 0}, "on_each_pair's_order": {"agree": 0, "disagree": 0, "too_close_to_tell": 6}}, "HSE06 against r²SCAN": {"on_each_member's_sign": {"agree": 4, "disagree": 0}, "on_each_pair's_order": {"agree": 0, "disagree": 0, "too_close_to_tell": 6}, "mean_difference": 0.025, "mean_absolute_difference_as_percent_of_the_mean_size": 13.7, "mean_absolute_difference_in_changes_between_members_as_percent_of_their_mean_size": null}, "PBEsol against r²SCAN": {"on_each_member's_sign": {"agree": 4, "disagree": 0}, "on_each_pair's_order": {"agree": 0, "disagree": 0, "too_close_to_tell": 6}, "mean_difference": -0.01, "mean_absolute_difference_as_percent_of_the_mean_size": 5.5, "mean_absolute_difference_in_changes_between_members_as_percent_of_their_mean_size": null}}}]}